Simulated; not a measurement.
{"defect": "Nb in place of Hf", "place": "2.2 Å from the electrode's outer plane at interface 1", "stack": "monoclinic HfO₂(001) between Ti₃AlC(001) electrodes", "series": ["Nb in place of the oxide's cation, in a stack of monoclinic HfO₂(001) between Ti₃AlC(001) electrodes, by its depth", "Impurities in place of the oxide's cation at interface 1, in a stack of monoclinic HfO₂(001) between Ti₃AlC(001) electrodes, by the element", "Nb in place of the oxide's cation at the interface, for monoclinic HfO₂ between electrodes, by the electrode"], "model": "The clean cell has 276 atoms and an area of 132 Å², with sides of 11.5 and 11.6 Å. It repeats the electrode and the oxide with no vacuum, so it's a shorted capacitor with two interfaces, whose outer planes of metal are 18.8 Å apart. The electrode is 5 atomic planes of cubic antiperovskite Ti₃AlC(001), ending in its planes of Ti and Al, as a stand-in for TiAlC. It's strained by −1.7% and −3.0% in the plane, to fit the oxide, which has r²SCAN's lattice. The oxide has its exact formula, with no further oxygen for the electrode. From interface 1 to 2, its planes of 10 cations have 10, 20, 20, 20, 20, 20 and 10 O atoms before, between and after them. The learned potential PET-MAD annealed its faces from 2200 K, with springs that kept the electrode whole and the layers from mixing. r²SCAN took the lowest of 2 such stacks, tried 14 local disturbances on it (none of the last round lowered it by over 0.06 eV), and relaxed its atoms and period. It is one model, and a real interface has many structures.", "method": "Plane-wave PAW DFT, with waves that fade out about a cutoff of 510 eV and end at 561, a shifted 2×2×1 k-mesh and 0.2 eV of Gaussian smearing, extrapolated to none. The meta-GGA r²SCAN relaxed all the atoms. The screened hybrid HSE06, the meta-GGA LAK and the GGA PBEsol are single points on its structures. Each functional's last run had a search for lower electronic states, and a free spin unless a note says otherwise. A hybrid gives the oxide the widest gap of these, and is the least suited to the metal. The learned potential PET-MAD relaxed 13 starts at this site. r²SCAN relaxed 4 of the resulting forms. Before r²SCAN's lowest form was chosen, another learned potential relaxed 64 distortions of the best so far, and r²SCAN relaxed 3 of the new forms that it gave. The lattice is the clean stack's. Every formation energy includes r²SCAN's step to a 4×4×1 mesh, which is −0.01 eV. The oxide's band edges are its bulk's in the same functional, lined up by the potential at its inner atoms. The cell is neutral, so any charge on the defect comes from the electrodes, whose Fermi level sets it. Every value is for this cell's 7.5 × 10¹³ defects per cm², with no correction to a lone defect. Inside the oxide that density favours smaller charges, lowers a positive defect's levels and raises a negative one's. No value has vibrations or temperature.", "known_errors": "Against 10 measured barriers for electrons, in stacks with stoichiometric interfaces, HSE06 was 1.34 eV off on average (42% of their size), mostly too low. That failed our check, as it did no better between like cases than predicting no change. Against 8 measured barriers for electrons, in stacks with oxidised interfaces, HSE06 was 0.80 eV off on average (25% of their size), mostly too low. That failed our check, as it did no better between like cases than predicting no change. A defect's shift of the barrier had the measured sign in 9 of 9 cases in HSE06, as a median over sites, though 7 of those medians were under 0.1 eV. No formation energy or size of a shift was checked. Where this model's barriers differ from a real gate's, a defect inside the oxide can take another charge there, and its energy differs by about its charge times that. In r²SCAN, doubling the cell's area (at one k-point) lowered the formation energies of charged defects inside the oxide by 0.07 to 0.21 eV in HfO₂ (four cases, averaging 3.5% of their mean size) and by 0.4 to 0.5 eV in SiO₂ (three, 23%). It moved two in amorphous Al₂O₃ by −0.1 and +0.7 eV, the second of which had rebuilt the small cell's glass, and two at an interface by up to 0.06 eV. A harder search, from other random starts, agreed within 0.02 eV in 22 of 23 sampled cases, and lowered one O vacancy in a glass by 1.4 eV (23%). Both used only PET-MAD. Further starts from another learned potential lowered 5 of 50 cases by over 0.1 eV, by a median of 0.4 eV (19%) and up to 4.8, and the method says whether this case had those. No search annealed, so a lower form can still be missed, above all in a glass.", "notes": ["In PBEsol the oxide's inner atoms hold a little charge at the Fermi level, in the tails of the electrode's states or in states of their own.", "With a free spin HSE06 makes a false magnet of this electrode (0.12 μB on its average atom), so its values here have no spin.", "In LAK and r²SCAN the spins of far atoms differ from the clean stack's, which adds noise to that energy."], "conventions": "A formation energy exchanges atoms with bcc Nb and hcp Hf. A solid element has its r²SCAN structure and no spin, and a hybrid's energy for a metal is a doubtful zero. Edges and peaks count from the Fermi level, and the near atoms' places from the defect, with z rising through the oxide from interface 1 to 2. The barrier runs from the Fermi level to the oxide's conduction edge. The bands' shift fades towards a far electrode because the two are shorted. The barrier's shift follows that of the bands back to the nearer interface, and a positive one raises the electrode's effective work function. A peak is one in the density of Kohn–Sham states on the oxide's atoms near the defect, between −5 and +2.8 eV, and isn't a charge transition level. An orbital of both spins that lay wholly on those atoms would count as two states.", "the_site_in_the_clean_stack_in_r²SCAN": [{"atom": "Hf114", "bonds_angstrom": ["O 2.03", "O 2.04", "O 2.05", "O 2.11", "O 2.24", "O 2.38"], "bader_charge": 2.55}], "formation_energy_eV": {"HSE06": 2.38, "LAK": 2.42, "r²SCAN": 2.55, "PBEsol": 2.41}, "electron_barrier_of_the_clean_interface_eV": {"HSE06": 0.85, "LAK": 0.69, "r²SCAN": 0.57, "PBEsol": 0.41}, "shift_of_that_barrier_eV": {"HSE06": 0.36, "LAK": 0.35, "r²SCAN": 0.33, "PBEsol": 0.28}, "agreement_of_the_functionals": {"formation_energy": "the same sign in all, with a spread of 0.17 eV, or 7% of its mean size", "shift_of_the_barrier": "the same sign in all, with a spread of 0.08 eV, or 24% of its mean size"}, "relaxed_structure": {"r²SCAN": {"bonds_angstrom": {"Nb277": {"O104": 1.91, "O99": 1.97, "O120": 2.0, "Al93": 2.65, "O134": 2.7}}, "largest_move_of_a_host_atom_angstrom": {"within 5 Å": 0.38, "beyond": 0.24}, "near_atoms_angstrom": {"Nb277": [0.0, 0.0, 0.0], "O104": [-0.19, 1.89, -0.25], "O99": [1.94, -0.08, -0.32], "O120": [-1.42, -0.65, 1.24], "Al93": [-0.83, -0.58, -2.45], "O134": [0.15, 0.95, 2.52], "Ti86": [1.81, -0.68, -2.16], "Ti92": [-0.82, 2.03, -2.15], "O129": [0.81, -2.26, 2.08], "O123": [2.7, 0.04, 2.12], "Hf111": [-3.15, -1.3, 0.62], "Hf140": [-1.75, 0.51, 3.03], "O105": [-0.68, -3.59, -0.17], "O125": [-2.24, 2.4, 1.66], "Hf108": [3.55, 0.88, 0.53], "Hf110": [-0.99, 3.53, 0.5], "Ti95": [-0.65, -3.18, -2.09]}}}, "other_minima_without_the_electronic_search": {"r²SCAN": [{"eV_higher": 0.22, "bonded_to": "six O", "spin_in_the_oxide_muB": 1.3}, {"eV_higher": 0.38, "bonded_to": "four O, one Al and one Ti", "spin_in_the_oxide_muB": 0.1}, {"eV_higher": 0.66, "bonded_to": "three O, one Al and one Ti", "spin_in_the_oxide_muB": 0.5}]}, "electrons": {"HSE06": {"oxide_edges_nearest_the_defect_in_the_clean_stack_eV": {"valence": -4.83, "conduction": 0.85}, "those_edges_as_the_layer_of_defects_shifts_them_eV": {"valence": -4.67, "conduction": 1.02}, "peaks_that_it_adds_in_that_gap": [{"eV": -1.91, "state": "filled", "states_on_the_near_atoms": 0.5, "mostly_on": ["Nb277"]}, {"eV": -0.79, "state": "filled", "states_on_the_near_atoms": 1.0, "mostly_on": ["Nb277"]}], "bader_electrons_gained_by_the_electrode": -0.57, "bader_charges": {"Nb277": 1.24, "O104": -1.36, "O99": -1.35, "O120": -1.34, "Al93": -0.65, "O134": -1.34}, "their_changes_from_the_clean_stack": {"O104": 0.03, "O99": 0.05, "O120": 0.02, "Al93": 0.52, "O134": 0.02}, "shift_of_the_oxide's_bands_eV_by_distance_from_that_interface": {"4 Å": 0.19, "7 Å": 0.23, "10 Å": 0.18, "12 Å": 0.12, "15 Å": 0.05}}, "LAK": {"oxide_edges_nearest_the_defect_in_the_clean_stack_eV": {"valence": -4.11, "conduction": 0.69}, "those_edges_as_the_layer_of_defects_shifts_them_eV": {"valence": -3.94, "conduction": 0.86}, "peaks_that_it_adds_in_that_gap": [{"eV": -1.71, "state": "filled", "states_on_the_near_atoms": 0.5, "mostly_on": ["Nb277", "Hf111"]}, {"eV": -0.58, "state": "filled", "states_on_the_near_atoms": 1.0, "mostly_on": ["Nb277"]}], "bader_electrons_gained_by_the_electrode": -0.64, "bader_charges": {"Nb277": 1.19, "O104": -1.34, "O99": -1.34, "O120": -1.33, "Al93": -0.89, "O134": -1.34}, "their_changes_from_the_clean_stack": {"O104": 0.04, "O99": 0.05, "O120": 0.03, "Al93": 0.58, "O134": 0.03}, "spin_on_the_near_atoms_muB": 0.18, "shift_of_the_oxide's_bands_eV_by_distance_from_that_interface": {"4 Å": 0.18, "7 Å": 0.22, "10 Å": 0.18, "12 Å": 0.12, "15 Å": 0.06}}, "r²SCAN": {"oxide_edges_nearest_the_defect_in_the_clean_stack_eV": {"valence": -4.02, "conduction": 0.57}, "those_edges_as_the_layer_of_defects_shifts_them_eV": {"valence": -3.86, "conduction": 0.72}, "peaks_that_it_adds_in_that_gap": [{"eV": -1.62, "state": "filled", "states_on_the_near_atoms": 0.5, "mostly_on": ["Nb277", "Hf111"]}, {"eV": -0.51, "state": "filled", "states_on_the_near_atoms": 1.0, "mostly_on": ["Nb277"]}], "bader_electrons_gained_by_the_electrode": -0.56, "bader_charges": {"Nb277": 1.23, "O104": -1.32, "O99": -1.32, "O120": -1.32, "Al93": -0.71, "O134": -1.31}, "their_changes_from_the_clean_stack": {"O104": 0.04, "O99": 0.05, "O120": 0.02, "Al93": 0.51, "O134": 0.03}, "spin_on_the_near_atoms_muB": 0.02, "shift_of_the_oxide's_bands_eV_by_distance_from_that_interface": {"4 Å": 0.17, "7 Å": 0.21, "10 Å": 0.16, "12 Å": 0.11, "15 Å": 0.05}}, "PBEsol": {"oxide_edges_nearest_the_defect_in_the_clean_stack_eV": {"valence": -3.56, "conduction": 0.41}, "those_edges_as_the_layer_of_defects_shifts_them_eV": {"valence": -3.43, "conduction": 0.55}, "peaks_that_it_adds_in_that_gap": [{"eV": -1.43, "state": "filled", "states_on_the_near_atoms": 0.6, "mostly_on": ["Nb277"]}, {"eV": -0.47, "state": "filled", "states_on_the_near_atoms": 1.0, "mostly_on": ["Nb277"]}], "bader_electrons_gained_by_the_electrode": -0.41, "bader_charges": {"Nb277": 1.29, "O104": -1.27, "O99": -1.27, "O120": -1.26, "Al93": -0.59, "O134": -1.25}, "their_changes_from_the_clean_stack": {"O104": 0.04, "O99": 0.05, "O120": 0.02, "Al93": 0.36, "O134": 0.03}, "spin_on_the_near_atoms_muB": 0.0, "shift_of_the_oxide's_bands_eV_by_distance_from_that_interface": {"4 Å": 0.14, "7 Å": 0.18, "10 Å": 0.13, "12 Å": 0.09, "15 Å": 0.03}}}, "run_times": ["search of the defect's forms with the learned potential PET-MAD (276 atoms): 173 s on 16 vCPUs (AMD EPYC).", "relaxation with r²SCAN (276 atoms): 187 s on 16 vCPUs (AMD EPYC).", "single point with r²SCAN, 2 runs (276 atoms): 1,720 to 3,830 s each on 32 vCPUs (AMD EPYC).", "relaxation with r²SCAN, 8 runs (276 atoms): 1,048 to 4,419 s each on 32 vCPUs (AMD EPYC, Intel Xeon).", "relaxations with a learned potential, and not DFT (276 atoms): 12 s on one shared H100.", "single point with r²SCAN, 2 runs (276 atoms): 94 to 104 s each on one H100.", "single point with r²SCAN (276 atoms): 109 s on one H200.", "single point with HSE06, 2 runs (276 atoms): 100 to 821 s each on one H200.", "run in the DFT code that needed a larger machine (276 atoms): 2,771 s on 32 vCPUs (AMD EPYC 9755).", "single point with HSE06 (276 atoms): 8,376 s on 60 vCPUs (Intel Xeon).", "single point with LAK (276 atoms): 1,757 s on 32 vCPUs (AMD EPYC).", "single point with LAK (276 atoms): 176 s on one H100.", "single point with PBEsol (276 atoms): 1,761 s on 32 vCPUs (AMD EPYC).", "single point with PBEsol (276 atoms): 74 s on one H100."]}